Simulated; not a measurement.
{"formula": "Ca4Ir8As7", "space_group": "P2_1/m", "property": "Bader charges", "method": {"name": "r²SCAN, with Bader's analysis of the density", "program": "our DFT code", "known_error": "In our tests on over 100 crystals, our DFT code's and VASP's mean charges of an element differed by 0.01 e in the median, and by about 0.3 e at most, in perchlorates, where our DFT code's match a calculation with all the electrons."}, "notes": ["Sites are numbered by element in the order of the structure's list, and are given only where an element's atoms differ by 0.05 e or more.", "A Bader charge is not an oxidation state: in a salt it's usually smaller, and in an alloy it also counts how the atoms share the space.", "Our own script averages the atoms' charges, and gives any maximum of the density on a bond between two like atoms of a non-metal or metalloid to those atoms.", "Electrons between the atoms, as in an electride, count as an atom's unless the density has a maximum there.", "The values leave out spin–orbit coupling."], "structure": {"cell": {"a": 12.969, "b": 4.08, "c": 13.518, "beta": 98.28}, "sites": [["Ca", "2e", 0.0146, 0.25, 0.2094], ["Ca", "2e", 0.601, 0.25, 0.7029], ["Ca", "2e", 0.7139, 0.25, 0.0665], ["Ca", "2e", 0.7884, 0.25, 0.394], ["Ir", "2e", 0.0551, 0.25, 0.4521], ["Ir", "2e", 0.1646, 0.25, 0.7707], ["Ir", "2e", 0.2214, 0.25, 0.0997], ["Ir", "2e", 0.421, 0.25, 0.5019], ["Ir", "2e", 0.4854, 0.25, 0.9272], ["Ir", "2e", 0.5545, 0.25, 0.2198], ["Ir", "2e", 0.8417, 0.25, 0.639], ["Ir", "2e", 0.9246, 0.25, 0.9724], ["As", "2e", 0.0304, 0.25, 0.6282], ["As", "2e", 0.1089, 0.25, 0.9345], ["As", "2e", 0.2443, 0.25, 0.4202], ["As", "2e", 0.3477, 0.25, 0.7799], ["As", "2e", 0.4041, 0.25, 0.0851], ["As", "2e", 0.5599, 0.25, 0.3987], ["As", "2e", 0.809, 0.25, 0.8106]], "relaxed_in": "r²SCAN", "starting_structure": "a measured one from the Crystallography Open Database"}, "values": {"mean_charges_e": {"Ca": 1.44, "Ir": -0.66, "As": -0.07}, "charges_of_unlike_sites_e": {"Ir1": -0.53, "Ir2": -1.09, "Ir3": -0.62, "Ir4": -0.6, "Ir5": -0.51, "Ir6": -0.72, "Ir7": -0.66, "Ir8": -0.54, "As1": -0.06, "As2": -0.07, "As3": -0.06, "As4": -0.03, "As5": 0.0, "As6": -0.12, "As7": -0.15}, "mean_basin_volumes_Å3": {"Ca": 13.2, "Ir": 21.7, "As": 18.2}}, "ground_state": {"method": "r²SCAN", "program": "our DFT code", "energy_above_hull_meV_per_atom": 0, "magnetic_order": "none"}, "run_times": {"this_property": ["Our DFT code, r²SCAN single point with Bader charges (38 atoms, 126 k-points): 1.7 min on 16 vCPUs (AMD EPYC)."]}}